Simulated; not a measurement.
{"material": "amorphous In₉₄Zn₆ oxide", "family": "amorphous oxide semiconductors", "design": {"base": "In", "second": "Zn", "second_percent": 6, "third": null, "third_percent": 0, "fourth": null, "fourth_percent": 0}, "nominal_atomic_percent": {"In": 38.06, "O": 59.51, "Zn": 2.43}, "method": "One cell of this glass, which learned potentials quenched from the melt and DFT then relaxed. One cell's values scatter about the glass's. Springs kept the hot anions from pairing. So fast a quench leaves more disorder than a real glass has, and the composition may really crystallise or unmix. VASP then calculated the cells in r²SCAN+rVV10 at one k-point, without spin. A cell counts as relaxed if no force is over 0.15 eV/Å. A learned potential proposes how the ions follow a strain or a field, and directions in which it slides are pinned. That can leave one cell's modulus a fifth too high. The moduli are Voigt's averages, an upper bound. Neighbours are counted within 1.32 times the cation's usual distance to its three nearest anions, and their means are over the cations. The mean bond length averages each kind of bond's median. The formation energy is from the elements' crystals and molecules, whose runs had their own cutoff and k-meshes, with no correction. The electrons' responses are plain r²SCAN's. ε∞ is from our DFT code, by perturbation theory on a 3×3×3 mesh, with the cells as VASP had relaxed them. The ions' part of κ is VASP's, with Born charges from a finite field at one k-point. The spectrum is VASP's, of independent electrons on a 3×3×3 mesh, with the empty bands raised by HSE06's shift. Tauc's line is fitted where α is 30,000 to 200,000 per cm, and no gap is given where it ends well below the cells' lowest transitions. The index is at 633 nm, from our DFT code's ε∞, with that spectrum's dispersion.", "check_against_measurements": {"summary": "Against measurements on dense films and bulk glasses of oxides and oxynitrides, this method's mean error, and its root-mean-square error in a change, were: density 1% low and 5% (45 cases); Young's modulus 18% low and 21% (29 cases); index 1% high and 3% (34 cases); dielectric constant κ 3% low and 37% (76 cases); Tauc gap 13% low and 23% (31 cases, and 1 with no value). Over amorphous materials of all sorts, they were 1% high and 2% for 50 bond lengths, and 1% high and 13% for 53 coordination numbers. No formation energy or thermal conductivity was compared. Those cases had ε∞ from VASP's finite field at one k-point, so the index and κ with our DFT code's ε∞ haven't been compared with measurements.", "properties": {"density": {"bar": "met", "least_change_taken_as_resolved": "12%"}, "Young's modulus": {"bar": "missed, with an error in a change of 21% (23% among films), against a bar of 11% and 64% for predicting no change", "least_change_taken_as_resolved": "26%"}, "refractive index": {"bar": "missed, with an error in a change of 4.1% among films, against a bar of 3.5% and 19% for predicting no change", "least_change_taken_as_resolved": "7%"}, "dielectric constant κ": {"bar": "missed, with an error in a change of 37% (45% among films), against a bar of 15% and 90% for predicting no change", "least_change_taken_as_resolved": "57%"}, "mean bond length": {"bar": "missed, with an error in a change of 2.7% among films, against a bar of 2% and 22% for predicting no change", "least_change_taken_as_resolved": "4%"}, "mean coordination number": {"bar": "missed, with an error in a change of 13% (15% among films), against a bar of 10% and 69% for predicting no change", "least_change_taken_as_resolved": "17%"}}}, "atoms_in_the_cell": {"In": 38, "O": 60, "Zn": 3}, "density_g_per_cm3": 6.909, "youngs_modulus_gpa": 114.804, "mean_coordination": 5.561, "mean_bond_length_angstrom": 2.154, "formation_energy_ev_per_atom": -1.775, "static_dielectric_constant": 16.649, "refractive_index": 2.227, "bulk_modulus_gpa": 117.493, "shear_modulus_gpa": 42.929, "electronic_dielectric_constant": 4.6, "hse06_gap_between_levels_at_gamma_ev": 2.085, "failures": [], "structure_from_the_learned_potential": {"cubic_cell_side_angstrom": 11.002, "positions_angstrom": {"In": [[0.691, 7.792, 8.855], [3.874, 6.828, 8.382], [1.279, 3.072, 8.832], [2.967, 1.289, 4.388], [3.755, 4.048, 2.576], [9.97, 5.082, 7.575], [5.993, 6.659, 2.013], [2.728, 7.092, 3.053], [3.749, 1.233, 7.858], [0.64, 10.564, 6.265], [1.03, 4.336, 5.08], [0.999, 5.216, 0.291], [8.38, 0.273, 1.265], [2.878, 8.39, 0.244], [1.886, 7.403, 5.984], [9.494, 1.733, 4.396], [7.772, 6.62, 9.951], [0.421, 9.897, 2.995], [9.638, 4.668, 2.609], [0.556, 10.949, 10.072], [4.297, 9.555, 6.255], [4.156, 3.88, 6.261], [6.864, 4.204, 8.082], [9.382, 3.323, 10.291], [7.652, 9.214, 4.245], [6.017, 1.174, 4.107], [3.116, 1.315, 0.366], [5.567, 9.54, 9.73], [0.606, 2.009, 2.166], [8.985, 9.571, 9.076], [5.105, 6.702, 5.23], [6.707, 3.543, 1.265], [7.278, 4.142, 4.355], [9.578, 8.021, 1.001], [10.051, 7.299, 4.891], [6.728, 0.8, 6.991], [4.208, 4.098, 10.173], [5.2, 10.04, 1.829]], "O": [[10.395, 6.173, 1.375], [7.46, 7.606, 0.757], [1.043, 6.288, 4.409], [7.531, 2.013, 5.38], [4.364, 0.103, 3.401], [9.589, 10.052, 0.092], [1.067, 0.562, 4.114], [5.203, 5.243, 8.813], [6.087, 4.75, 5.966], [3.358, 5.835, 6.48], [1.151, 9.033, 10.409], [6.578, 10.685, 0.144], [2.759, 2.23, 2.288], [8.057, 0.378, 8.537], [8.612, 8.453, 5.916], [5.652, 3.04, 3.149], [2.282, 1.055, 9.336], [5.002, 2.313, 0.021], [10.623, 3.499, 1.03], [10.873, 4.66, 9.49], [10.628, 1.761, 9.409], [2.289, 3.51, 10.685], [10.037, 0.833, 6.143], [9.71, 7.599, 9.814], [9.54, 8.632, 3.095], [6.501, 7.57, 3.898], [4.544, 7.839, 10.05], [0.441, 3.695, 6.918], [9.93, 0.527, 2.669], [7.062, 10.689, 2.829], [3.263, 3.26, 8.044], [7.227, 8.492, 8.929], [1.589, 8.487, 2.054], [5.052, 4.903, 0.974], [4.683, 1.804, 5.846], [1.221, 0.442, 0.993], [3.918, 10.351, 0.179], [5.058, 10.625, 8.01], [7.938, 2.074, 0.285], [0.043, 6.818, 7.041], [7.612, 4.563, 10.38], [2.244, 5.374, 1.946], [5.393, 7.815, 6.961], [7.469, 5.179, 2.451], [6.238, 10.383, 5.495], [2.56, 8.39, 7.666], [2.128, 6.505, 9.92], [4.399, 8.086, 1.831], [0.543, 8.9, 5.039], [9.273, 5.307, 4.732], [2.706, 0.061, 6.32], [5.955, 2.266, 8.338], [8.768, 3.348, 8.045], [8.394, 2.895, 3.021], [8.044, 6.005, 7.872], [10.941, 3.219, 3.763], [2.857, 3.447, 4.667], [3.503, 8.195, 4.816], [10.886, 9.906, 8.185], [4.429, 5.795, 3.527]], "Zn": [[9.506, 1.566, 7.801], [7.339, 7.699, 7.109], [6.522, 1.406, 10.039]]}}, "structure_relaxed_by_dft": {"cubic_cell_side_angstrom": 10.987, "positions_angstrom": {"In": [[0.68, 7.76, 8.845], [3.863, 6.822, 8.373], [1.276, 3.067, 8.822], [2.961, 1.285, 4.373], [3.75, 4.04, 2.576], [9.944, 5.061, 7.539], [5.989, 6.653, 2.014], [2.722, 7.08, 3.047], [3.743, 1.236, 7.853], [0.646, 10.551, 6.262], [1.024, 4.331, 5.07], [0.997, 5.203, 0.289], [8.376, 0.28, 1.256], [2.879, 8.386, 0.25], [1.883, 7.4, 5.976], [9.478, 1.73, 4.39], [7.732, 6.616, 9.927], [0.417, 9.885, 2.998], [9.625, 4.668, 2.605], [0.555, 10.918, 10.06], [4.312, 9.561, 6.223], [4.142, 3.872, 6.247], [6.847, 4.201, 8.062], [9.366, 3.32, 10.268], [7.653, 9.207, 4.237], [6.017, 1.175, 4.094], [3.113, 1.313, 0.367], [5.558, 9.532, 9.711], [0.602, 2.009, 2.152], [8.968, 9.555, 9.052], [5.1, 6.692, 5.228], [6.706, 3.539, 1.263], [7.267, 4.131, 4.36], [9.572, 8.011, 0.993], [10.041, 7.288, 4.889], [6.72, 0.816, 6.984], [4.201, 4.103, 10.167], [5.204, 10.023, 1.828]], "O": [[10.4, 6.174, 1.39], [7.45, 7.604, 0.76], [1.039, 6.282, 4.392], [7.528, 2.029, 5.38], [4.359, 0.094, 3.397], [9.581, 10.04, 0.082], [1.056, 0.564, 4.124], [5.205, 5.253, 8.814], [6.069, 4.748, 5.966], [3.346, 5.829, 6.474], [1.143, 8.997, 10.403], [6.579, 10.666, 0.148], [2.754, 2.222, 2.288], [8.033, 0.378, 8.536], [8.612, 8.449, 5.911], [5.643, 3.037, 3.15], [2.276, 1.042, 9.321], [5.001, 2.311, 0.026], [10.606, 3.5, 1.021], [10.855, 4.66, 9.463], [10.615, 1.753, 9.403], [2.284, 3.489, 10.683], [10.002, 0.805, 6.131], [9.689, 7.576, 9.798], [9.526, 8.614, 3.092], [6.483, 7.575, 3.898], [4.541, 7.828, 10.04], [0.437, 3.663, 6.903], [9.916, 0.52, 2.67], [7.064, 10.684, 2.829], [3.255, 3.267, 8.039], [7.211, 8.481, 8.91], [1.597, 8.493, 2.06], [5.05, 4.902, 0.979], [4.684, 1.8, 5.838], [1.22, 0.431, 0.993], [3.917, 10.34, 0.176], [5.057, 10.616, 7.992], [7.932, 2.071, 0.272], [0.037, 6.794, 7.02], [7.602, 4.563, 10.372], [2.245, 5.366, 1.938], [5.375, 7.814, 6.958], [7.466, 5.183, 2.464], [6.248, 10.377, 5.485], [2.536, 8.379, 7.67], [2.136, 6.47, 9.895], [4.396, 8.075, 1.832], [0.543, 8.889, 5.033], [9.266, 5.288, 4.76], [2.706, 0.068, 6.313], [5.934, 2.275, 8.325], [8.746, 3.334, 8.034], [8.376, 2.882, 2.997], [8.028, 5.994, 7.851], [10.919, 3.216, 3.752], [2.849, 3.441, 4.655], [3.498, 8.19, 4.81], [10.868, 9.887, 8.172], [4.425, 5.781, 3.529]], "Zn": [[9.5, 1.56, 7.788], [7.323, 7.685, 7.085], [6.521, 1.396, 10.014]]}}, "run_times": ["melt and quench on the learned potential PET-MAD-S 1.6, 6 runs (99 to 101 atoms): 9,926 to 15,269 s each on 4 vCPUs (AMD EPYC, Intel Xeon).", "r²SCAN response to a field in our DFT code, 4 runs (99 to 101 atoms): 29 to 34 s each on one H100."]}